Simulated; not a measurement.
{"formula": "Mo2Rh3Zn", "space_group": "P4/mmm", "property": "relaxed structure and formation energy", "method": {"name": "r²SCAN", "program": "dft", "known_error": "On alloys and other crystals with few anions or none in our tests, it missed measured formation enthalpies by 0.05 eV per atom and volumes by 1.5% on average. Its competing phases and elements may have used any of our builds. Put on one zero, their energies agreed within 0.13 meV per atom in nine of ten, but about one magnetic run in fifty ended in another state."}, "notes": ["A learned potential took the relaxation's first steps, and DFT finished it. No distortion of lower symmetry was looked for, except any that an order of spins or orbitals brings, so the crystal may be unstable against one.", "The hull is built from a list of measured and predicted phases of these elements, in the same method. Most of those were relaxed by a learned potential and then loosely by DFT, which in a few left the potential's cell as it was.", "In our tests the cohesive energies of 22 transition metals missed by 0.4 eV per atom on average, and a compound carries its elements' errors in proportion.", "The states at the Fermi level are averaged over about 0.1 eV.", "A label such as Rh1 counts that element's sites, in the structure's order.", "The formation energy is relative to bcc Mo, fcc Rh and hcp Zn.", "Our list of phases has no other structure of this formula, so none was compared."], "structure": {"cell": {"a": 2.775, "c": 10.999}, "sites": [["Mo", "2g", 0, 0, 0.1751], ["Rh", "1c", 0.5, 0.5, 0], ["Rh", "2h", 0.5, 0.5, 0.3407], ["Zn", "1b", 0, 0, 0.5]], "relaxed_in": "r²SCAN", "before_relaxation": {"source": "a calculated one from the Alexandria database", "space_group": "P4/mmm", "cell": {"a": 2.798, "c": 11.141}, "sites": [["Mo", "2g", 0, 0, 0.1744], ["Rh", "1c", 0.5, 0.5, 0], ["Rh", "2h", 0.5, 0.5, 0.3388], ["Zn", "1b", 0, 0, 0.5]]}}, "values": {"formation_energy_eV_per_atom": -0.286, "energy_above_hull_meV_per_atom": 6, "cohesive_energy_eV_per_atom": 5.13, "band_gap_eV": 0.0, "states_at_fermi_level_per_eV_per_atom": 0.55, "unenhanced_sommerfeld_coefficient_mJ_per_K2_per_mol_of_atoms": 1.3, "density_g_per_cm3": 11.09, "volume_Å3_per_atom": 14.12, "magnetic_order": "none", "dimensions_of_bonding": 3, "is_polar": false, "nearest_neighbours_Å": {"Rh–Zn": 2.63, "Mo–Rh": 2.68}, "neighbours": {"Mo": "8 Rh (4 at 2.68 and 4 at 2.75 Å) and 4 Mo at 2.78 Å [cuboctahedron]", "Rh1": "8 Mo at 2.75 Å and 4 Rh at 2.78 Å [cuboctahedron]", "Rh2": "4 Zn at 2.63 Å, 4 Mo at 2.68 Å and 4 Rh at 2.78 Å [cuboctahedron]", "Zn": "8 Rh at 2.63 Å and 4 Zn at 2.78 Å [cuboctahedron]"}, "shortest_distances_of_other_pairs_Å": {"Mo–Zn": 3.57}, "lowest_mixture_of_other_formulas": [{"formula": "MoRh2Zn", "space_group": "P4/mmm", "share_of_atoms": 0.667, "formation_energy_eV_per_atom": -0.341, "structure_is_from": "Alexandria"}, {"formula": "MoRh2", "space_group": "Pnma", "share_of_atoms": 0.25, "formation_energy_eV_per_atom": -0.256, "structure_is_from": "Alexandria"}, {"formula": "Mo", "share_of_atoms": 0.083}], "energy_above_that_mixture_meV_per_atom": 6}, "notes_on_the_results": {"notes": ["No lower state came from starting with parallel or opposed spins."]}, "run_times": {"relaxation_and_ground_state": ["The learned potential PET-MAD, first guess at the structure, which DFT may not use (6 atoms): 18 s on 4 vCPUs (AMD EPYC).", "r²SCAN single point, 12 runs: from 6 s (6 atoms, 400 k-points, light settings) to 21 s (12 atoms, 200 k-points, spin-polarised, light settings) on 4 vCPUs (AMD EPYC), summing to 2.6 min.", "r²SCAN relaxation (6 atoms, 484 k-points, 5 steps): 12 s on 4 vCPUs (AMD EPYC).", "r²SCAN relaxation (6 atoms, 972 k-points, 4 steps): 8 s on 16 vCPUs (AMD EPYC).", "r²SCAN single point with band energies (6 atoms, 512 k-points, bands at 241 k-points): 12 s on 4 vCPUs (AMD EPYC).", "Together these used 15 vCPU-minutes."]}}